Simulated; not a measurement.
{"material": "amorphous SiO₂/largely crystalline HfO₂ with an oxide layer of 75% Ag and 25% B", "family": "dipole layers between amorphous silica and largely crystalline hafnia", "design": {"dopant": "B", "codopant": "Ag", "share": 75}, "added_cations_1e14_per_cm2": {"Ag": 5.44, "B": 1.81}, "method": "Learned potentials made this structure. NEP89 quenched the two films, and PET-MAD relaxed them, and then, with every mass set to 25 u, melted the middle of the stack at 5000 K, held it at 3200 K for 4.5 ps, cooled it to 1400 K in 9 ps and then to 100 K, and relaxed it. r²SCAN at 500 eV (PAW, Γ point, dipole correction) then relaxed it for up to 12 steps, towards 0.12 eV/Å. Atoms tagged 0 stayed where the potentials put them, and those tagged 2 moved as one body. The undoped stacks' and crystalline oxides' values were calculated beforehand in the DFT code, with the same PAW files. A threshold shift is the vacuum step of a blank, which is the same stack with a layer of HfO₂, less this stack's.", "check_against_measurements": "This method missed its check: for six elements, differences between mean shifts were 0.32 V off, where 0.25 was allowed and predicting no change gives 0.44. That supports a large change's direction, and not its size. The other quantities are unchecked. No measured shift was compared for Ag. No measured shift was compared for B.", "limits": "There is no silicon channel, gate metal or fixed charge, and the layer was put at the interface by hand. The potentials have no explicit long-range electrostatics. PET-MAD's energies favour large dipoles more than r²SCAN's do, so it probably exaggerates differences between layers. The slab's free faces can set its gap. The melt's height is fixed by an assumed volume for each oxide, which the added thickness mostly repeats.", "note": "This is one small glass. Its step scatters from glass to glass by 0.6 to 1.2 V, depending on the layer, so only the mean of many is a prediction. A state's shares are as the DFT code divides it among the atoms, and another division would give other shares.", "zero_of_the_shifts": "The blank only adds HfO₂ to HfO₂, which should shift nothing, yet its vacuum step lies 0.26 ± 0.05 V from that of the stack with no layer, for an unknown cause. So the zero of these shifts is unsure by about that much, and those from the blank were mostly more negative than the measured ones.", "threshold_shift_of_all_cells_V": {"mean": -0.777, "standard_error": 0.094, "cells": 124, "mean_from_the_stack_with_no_layer": -0.51}, "r2SCAN": {"vacuum_step_hafnia_less_silica_eV": -0.789, "slab_gap_eV": 2.742, "highest_filled_state_shares": {"Si": 0.02, "O": 0.52, "Hf": 0.01, "Ag": 0.44, "B": 0.0}, "lowest_empty_state_shares": {"Si": 0.03, "O": 0.46, "Hf": 0.05, "Ag": 0.44, "B": 0.02}, "threshold_shift_V": -0.616, "largest_force_left_eV_per_angstrom": 0.088, "dopants": {"Ag": {"effective_coordination_number": 3.17, "oxygen_bond_angstrom": 2.297, "share_of_its_oxygens_on_Si": 0.21, "share_of_its_oxygens_on_Hf": 0.79}, "B": {"effective_coordination_number": 2.5, "oxygen_bond_angstrom": 1.314, "share_of_its_oxygens_on_Si": 0.0, "share_of_its_oxygens_on_Hf": 0.8}}, "Si_O_Si_bridges": 46, "oxygens_on_one_Si": 4, "O_O_bonds": 0}, "structure_from_the_learned_potentials": {"cell_angstrom": [10.5, 10.5, 28.0], "elements": "Si O Si O O Si Si O Si O O O O Si O Si O O O O Si O Si O O Si Si Si O O O O Si O O Si O O O Si O O O Si O Si O O O O O O O Si Si O O O O O O O Si Si Si O Si O O Si O O O Hf O O O Hf Hf O Hf O O O O O O O O O O Hf O O O Hf O O O Hf O O O O O Hf O O O Hf O Hf O Hf Hf O Hf O O O O O Hf Hf O Hf Hf O O O Hf O Hf Hf O O Hf O O O Hf O Hf Hf Ag Ag B Ag O O O Ag Ag O O Ag B O", "tags": "00001100011011111111101000011110101011010100110101001100111000000000110012211121221212212221111111212211222122122122121112221111221221122122211111111111111111", "positions_angstrom": [[4.75, 7.036, 8.431], [2.42, 5.132, 5.685], [0.911, 1.338, 5.95], [9.968, 1.146, 5.181], [8.221, 0.419, 11.658], [7.483, 5.772, 9.108], [4.015, 5.354, 6.063], [6.361, 6.863, 8.641], [9.177, 10.267, 5.614], [10.39, 8.166, 9.814], [5.526, 0.77, 11.614], [8.077, 5.046, 7.784], [1.643, 3.73, 12.304], [4.15, 0.684, 10.753], [7.05, 4.769, 10.378], [0.264, 8.28, 11.415], [2.981, 4.395, 10.183], [9.9, 7.492, 12.542], [4.512, 0.778, 9.173], [2.218, 8.758, 9.041], [1.704, 4.653, 9.199], [4.184, 5.686, 7.672], [2.982, 8.396, 10.421], [8.884, 2.545, 7.896], [4.571, 6.675, 5.275], [6.017, 2.934, 6.038], [1.333, 4.062, 6.279], [6.979, 1.374, 11.206], [1.859, 7.822, 11.481], [7.713, 6.118, 12.711], [3.549, 9.734, 11.111], [9.097, 10.41, 7.254], [0.211, 3.543, 11.5], [2.568, 8.235, 5.294], [10.305, 2.01, 11.846], [8.727, 3.839, 6.922], [0.175, 9.876, 11.768], [6.998, 1.376, 9.574], [7.56, 3.459, 5.833], [8.498, 7.398, 13.521], [10.188, 4.301, 6.285], [7.168, 2.728, 12.062], [1.618, 2.688, 5.444], [0.97, 7.788, 8.647], [1.374, 6.214, 8.876], [9.777, 0.595, 11.242], [4.386, 8.223, 7.371], [9.477, 4.485, 11.924], [6.209, 0.022, 7.29], [9.848, 0.714, 9.65], [0.701, 8.116, 7.112], [10.209, 9.089, 5.094], [0.463, 3.892, 9.946], [3.125, 3.47, 11.539], [6.171, 10.5, 5.66], [0.667, 1.459, 7.55], [8.672, 6.388, 10.077], [4.398, 3.755, 12.437], [4.137, 7.353, 9.917], [5.818, 1.536, 5.198], [7.659, 10.104, 5.084], [1.819, 3.884, 7.8], [4.148, 8.184, 5.748], [5.887, 1.155, 8.399], [1.2, 8.951, 5.808], [4.926, 4.071, 5.645], [9.696, 1.158, 8.14], [5.078, 9.391, 5.158], [8.859, 6.965, 15.075], [8.26, 5.421, 11.356], [1.77, 10.483, 5.82], [5.759, 2.565, 7.608], [7.252, 8.947, 16.789], [4.246, 2.512, 22.492], [0.246, 9.515, 20.904], [4.534, 7.743, 17.896], [6.582, 5.859, 17.022], [0.383, 9.485, 18.683], [6.912, 7.762, 21.389], [8.697, 2.595, 17.867], [4.249, 6.01, 22.491], [3.103, 0.762, 22.914], [5.639, 1.802, 14.42], [5.545, 7.76, 22.861], [0.194, 0.537, 14.573], [0.248, 6.014, 20.903], [5.497, 9.514, 20.905], [9.712, 7.806, 18.379], [0.293, 4.261, 22.858], [8.022, 2.512, 21.1], [8.025, 6.012, 21.098], [2.511, 3.79, 17.423], [7.016, 7.385, 19.146], [9.331, 0.328, 18.765], [1.656, 5.632, 17.104], [5.453, 6.115, 18.749], [7.664, 3.789, 14.962], [5.347, 5.208, 14.458], [8.353, 4.262, 22.911], [0.453, 6.08, 18.672], [5.494, 2.513, 20.905], [3.105, 7.763, 22.913], [8.882, 0.509, 16.016], [0.402, 9.867, 16.695], [0.243, 2.511, 20.901], [9.498, 2.511, 22.488], [3.102, 4.262, 22.916], [1.539, 7.781, 19.25], [5.544, 4.261, 22.861], [9.501, 9.511, 22.492], [1.393, 0.703, 19.262], [9.497, 6.011, 22.489], [0.296, 0.763, 22.86], [7.72, 4.101, 16.928], [1.661, 4.262, 21.388], [2.775, 9.513, 21.101], [4.489, 1.532, 16.058], [5.497, 6.011, 20.904], [3.71, 1.995, 17.99], [9.207, 5.379, 17.678], [0.945, 2.57, 17.157], [8.355, 0.764, 22.916], [4.248, 9.512, 22.49], [6.911, 0.762, 21.39], [7.583, 8.655, 13.447], [8.098, 7.263, 17.38], [6.097, 3.484, 13.565], [6.673, 4.3, 19.187], [2.772, 2.513, 21.103], [2.775, 6.011, 21.101], [5.356, 2.716, 18.887], [5.545, 0.764, 22.863], [1.661, 0.761, 21.386], [5.236, 8.888, 16.467], [3.31, 3.158, 15.677], [8.023, 9.512, 21.107], [1.663, 7.762, 21.387], [6.647, 1.087, 19.334], [8.354, 7.759, 22.915], [0.295, 7.763, 22.859], [6.91, 4.262, 21.387], [1.19, 4.163, 19.236], [7.654, 0.728, 17.608], [10.482, 2.186, 18.792], [9.054, 2.177, 14.219], [1.472, 2.471, 14.548], [5.193, 6.427, 14.628], [0.324, 6.293, 15.56], [4.145, 4.508, 18.531], [5.622, 0.214, 17.221], [4.972, 7.647, 14.824], [6.819, 10.463, 14.074], [4.076, 9.968, 19.075], [3.118, 1.871, 11.135], [3.917, 10.159, 15.542], [2.128, 10.171, 14.453], [10.18, 0.117, 15.784], [6.246, 2.59, 17.033]]}, "structure_after_r2SCAN": {"cell_angstrom": [10.5, 10.5, 28.0], "elements": "Si O Si O O Si Si O Si O O O O Si O Si O O O O Si O Si O O Si Si Si O O O O Si O O Si O O O Si O O O Si O Si O O O O O O O Si Si O O O O O O O Si Si Si O Si O O Si O O O Hf O O O Hf Hf O Hf O O O O O O O O O O Hf O O O Hf O O O Hf O O O O O Hf O O O Hf O Hf O Hf Hf O Hf O O O O O Hf Hf O Hf Hf O O O Hf O Hf Hf O O Hf O O O Hf O Hf Hf Ag Ag B Ag O O O Ag Ag O O Ag B O", "tags": "00001100011011111111101000011110101011010100110101001100111000000000110012211121221212212221111111212211222122122122121112221111221221122122211111111111111111", "positions_angstrom": [[4.75, 7.036, 8.431], [2.42, 5.132, 5.685], [0.911, 1.338, 5.95], [9.968, 1.146, 5.181], [8.22, 0.431, 11.642], [7.478, 5.772, 9.092], [4.015, 5.354, 6.063], [6.361, 6.863, 8.641], [9.177, 10.267, 5.614], [10.37, 8.169, 9.792], [5.518, 0.784, 11.567], [8.077, 5.046, 7.784], [1.622, 3.767, 12.235], [4.131, 0.688, 10.732], [7.038, 4.749, 10.331], [0.231, 8.294, 11.386], [2.954, 4.394, 10.116], [9.82, 7.547, 12.503], [4.501, 0.778, 9.154], [2.207, 8.764, 9.048], [1.668, 4.666, 9.175], [4.184, 5.686, 7.672], [2.972, 8.396, 10.425], [8.884, 2.545, 7.896], [4.571, 6.675, 5.275], [6.017, 2.934, 6.038], [1.333, 4.062, 6.279], [6.98, 1.378, 11.18], [1.827, 7.825, 11.476], [7.643, 6.118, 12.629], [3.533, 9.738, 11.109], [9.097, 10.41, 7.254], [0.188, 3.57, 11.462], [2.568, 8.235, 5.294], [10.307, 2.035, 11.781], [8.727, 3.839, 6.922], [0.198, 9.894, 11.738], [7.011, 1.363, 9.551], [7.56, 3.459, 5.833], [8.324, 7.479, 13.355], [10.188, 4.301, 6.285], [7.163, 2.749, 12.004], [1.618, 2.688, 5.444], [0.97, 7.788, 8.647], [1.366, 6.224, 8.854], [9.769, 0.612, 11.232], [4.386, 8.223, 7.371], [9.458, 4.503, 11.921], [6.209, 0.022, 7.29], [9.847, 0.691, 9.638], [0.701, 8.116, 7.112], [10.209, 9.089, 5.094], [0.404, 3.938, 9.907], [3.078, 3.472, 11.462], [6.171, 10.5, 5.66], [0.667, 1.459, 7.55], [8.67, 6.38, 10.056], [4.379, 3.799, 12.276], [4.121, 7.35, 9.913], [5.818, 1.536, 5.198], [7.659, 10.104, 5.084], [1.819, 3.884, 7.8], [4.148, 8.184, 5.748], [5.887, 1.155, 8.399], [1.2, 8.951, 5.808], [4.926, 4.071, 5.645], [9.696, 1.158, 8.14], [5.078, 9.391, 5.158], [8.611, 7.152, 14.944], [8.235, 5.399, 11.314], [1.77, 10.483, 5.82], [5.759, 2.565, 7.608], [6.851, 8.975, 16.444], [3.914, 2.548, 22.17], [-0.086, 9.552, 20.582], [4.16, 7.756, 17.539], [6.285, 5.934, 16.736], [0.062, 9.512, 18.368], [6.58, 7.798, 21.068], [8.397, 2.6, 17.607], [3.916, 6.047, 22.169], [2.771, 0.799, 22.592], [5.448, 1.841, 14.229], [5.213, 7.797, 22.54], [-0.114, 0.571, 14.29], [-0.084, 6.05, 20.582], [5.164, 9.551, 20.584], [9.384, 7.85, 18.079], [-0.039, 4.298, 22.537], [7.69, 2.548, 20.779], [7.692, 6.049, 20.777], [2.214, 3.851, 17.118], [6.666, 7.462, 18.844], [9.019, 0.336, 18.439], [1.376, 5.693, 16.819], [5.129, 6.203, 18.421], [7.497, 3.89, 14.838], [5.158, 5.239, 14.281], [8.02, 4.299, 22.59], [0.141, 6.127, 18.376], [5.161, 2.55, 20.583], [2.772, 7.799, 22.591], [8.588, 0.458, 15.757], [0.14, 9.854, 16.372], [-0.089, 2.547, 20.579], [9.166, 2.547, 22.166], [2.77, 4.299, 22.595], [1.217, 7.818, 18.936], [5.212, 4.298, 22.539], [9.168, 9.548, 22.17], [1.086, 0.731, 18.94], [9.165, 6.047, 22.167], [-0.036, 0.8, 22.539], [7.419, 4.16, 16.811], [1.329, 4.299, 21.066], [2.442, 9.55, 20.78], [4.167, 1.562, 15.754], [5.164, 6.048, 20.582], [3.376, 2.043, 17.681], [8.911, 5.431, 17.416], [0.639, 2.628, 16.838], [8.022, 0.8, 22.594], [3.916, 9.549, 22.169], [6.579, 0.799, 21.068], [7.39, 8.698, 13.12], [7.788, 7.343, 17.038], [6.008, 3.52, 13.446], [6.372, 4.335, 18.854], [2.439, 2.55, 20.781], [2.443, 6.048, 20.78], [5.016, 2.763, 18.577], [5.212, 0.8, 22.541], [1.328, 0.798, 21.065], [4.84, 8.928, 16.134], [3.043, 3.235, 15.376], [7.691, 9.549, 20.786], [1.331, 7.799, 21.066], [6.323, 1.114, 19.024], [8.022, 7.796, 22.594], [-0.037, 7.8, 22.538], [6.578, 4.299, 21.066], [0.891, 4.195, 18.918], [7.315, 0.763, 17.316], [10.194, 2.21, 18.476], [8.922, 2.346, 14.176], [1.289, 2.282, 14.397], [4.96, 6.461, 14.35], [0.125, 6.484, 15.291], [3.85, 4.551, 18.216], [5.245, 0.23, 16.932], [4.697, 7.687, 14.461], [6.716, 10.484, 13.983], [3.738, 10.135, 18.774], [3.075, 1.86, 11.105], [3.536, 10.22, 15.203], [1.824, 10.024, 13.881], [9.895, 0.106, 15.491], [5.941, 2.602, 16.765]]}, "run_times": ["melt and quench of 2 cells with the learned potential PET-MAD, 64 runs (158 atoms): 3,214 to 6,331 s each on 4 vCPUs (AMD EPYC, Intel Xeon).", "r²SCAN relaxation, 126 runs (158 atoms): 135 to 856 s each on 16 vCPUs (AMD EPYC, Intel Xeon).", "HSE06 single point, 4 runs (158 atoms): 378 to 540 s each on 16 vCPUs (AMD EPYC)."]}